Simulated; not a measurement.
{"formula": "Rb2PtH6", "space_group": "Fm-3m", "property": "large polarons", "method": {"name": "r²SCAN, by Fröhlich's model and Feynman's solution of it, from the band masses, the Born charges and the vibrations at Γ", "program": "dft", "known_error": "In our tests on six simple semiconductors and halides, the electrons' coupling lay within 20% of the value that follows from measurements in five (listed by Devreese, arXiv:cond-mat/0004497) and was half of it in CuCl (whose measured phonon we took from memory), and holes, edges of d or f bands and compounds of Pb, Bi or Po weren't tested."}, "notes": ["Spin–orbit coupling is left out. Where an edge is made of the levels of Pt, other than s levels, it can change that carrier's mass severalfold, and the other values change with the mass.", "Masses are in electron masses, at the polar phonons' energy from each band edge, and α is the Fröhlich coupling. The model leaves out short-range forces, which can trap a carrier whatever its α.", "Here k is in the reciprocal vectors of the cell that is given.", "The remaining notes are on the crystal's structure and ground state.", "The gap in r²SCAN is typically 20 to 30% too narrow, by our tests.", "With spin–orbit coupling a gap in r²SCAN is usually too narrow, so it needn't be nearer the real one than the gap without."], "structure": {"cell": {"a": 8.505}, "sites": [["Rb", "8c", 0.25, 0.25, 0.25], ["Pt", "4a", 0, 0, 0], ["H", "24e", 0.193, 0, 0]], "relaxed_in": "r²SCAN", "starting_structure": "a calculated one from the Materials Project"}, "values": {"electron_frohlich_coupling": 4.18, "electron_polaron_binding_meV": 107, "electron_polaron_mass_m_e": 1.9, "hole_frohlich_coupling": null, "hole_polaron_binding_meV": null, "hole_polaron_mass_m_e": null, "mean_longitudinal_polar_phonon_meV": 24}, "ground_state": {"method": "r²SCAN", "program": "dft", "energy_above_hull_meV_per_atom": 0, "magnetic_order": "none"}, "notes_on_the_results": {"notes": ["ε∞ is 2.61 and ε₀ is 5.13, and 1/ε∞ − 1/ε₀, as a mean over directions, is 0.188. The longitudinal polar modes that screen most lie between 14 and 222 meV. One mean stands for them only roughly.", "Electrons, at X: the conductivity mass is 0.67, and α uses ⟨√m⟩² = 0.68. Summed over the polar modes, α is 4.18, and with a mean phonon of 24 meV the length √(ħ/2mω) is 15.3 Å. The polaron is bound by 107 meV, and its mass is 1.9.", "Holes, at a point near k = (0.95, 0.19, 0.19): the conductivity mass is 7.1, and α uses ⟨√m⟩² = 7.8. Summed over the polar modes, α is 14.19, and with a mean phonon of 24 meV the length √(ħ/2mω) is 4.5 Å. The polaron is bound by 582 meV, and its mass is 6700. With the band's anisotropy, the coupling adds to the polaron's mass, to first order, as α = 19.25 would in a round band. By direction and band, the masses run from about 3.7 to 44 or more, so one mass stands for them only roughly. The polaron's binding and mass are unsure, since so strongly coupled a carrier may well trap itself and hop, which a large polaron's model doesn't describe. None of these numbers for the holes counts as a value, since in some directions their band turns back short of the energy at which its mass is fitted, so that the fitted masses jump from one direction to the next.", "Each band within 0.12 eV of an edge is calculated out to 0.4 Å⁻¹ from it, and interpolated smoothly between the calculated directions. The conductivity mass is from the carriers' mean squared speed in those bands, by Boltzmann's weights. Their kT is set to two fifths of the phonons' energy, so that a parabolic band's current would be carried at that energy.", "For the coupling and the range of masses, a band is taken as a parabola in each direction, which understates α and the polaron's mass where it flattens further out. Where it doesn't reach the phonons' energy, the parabola is fitted where it comes nearest to that, and is rough. In the coupling, a split-off band counts by its Boltzmann factor at 300 K, or is left out if it's over 0.04 eV away and flat in some direction. A polaron's mass is the conductivity mass times the factor that Feynman's whole solution gives for the ellipsoid that best fits its band."]}, "run_times": {"this_property": ["r²SCAN DFPT Γ-point phonons, permittivity and Born charges with their ground state (9 atoms, 4×4×4 k-mesh, further k-points of its own for the field's response): 35 s on 4 vCPUs (Intel Xeon).", "r²SCAN single point with band energies, 2 runs (9 atoms, 4×4×4 k-mesh): 5 s (bands at 1 k-point) and 11 s (bands at 56 k-points) on 4 vCPUs (Intel Xeon).", "r²SCAN single point with band energies (9 atoms, 4×4×4 k-mesh, bands at 197 k-points): 4 s on 16 vCPUs (Intel Xeon).", "Together these used 4.5 vCPU-minutes."]}}